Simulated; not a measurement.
{"formula": "MnPdAs", "space_group": "Pnma", "property": "plasma frequency and Fermi velocity", "method": {"name": "r²SCAN", "program": "The DFT code and BoltzTraP2 26.3.1", "known_error": "In our tests on 28 metals, its plasma frequencies missed the measured ones by 13% in the median and were mostly too high, most of all in the magnets Fe and FeSn, at 1.7 and 2.6 times the measured."}, "notes": ["BoltzTraP2 interpolated the bands from 1232 irreducible k-points. The sums over the Fermi surface are at 300 K, without spin–orbit coupling. The plasma frequency is Drude's, unscreened. All electrons are taken to have one mean free path λ, which isn't calculated. Correlations that make electrons heavier are left out.", "These are the figures of the magnetic order that is given, and can change much with that order.", "The remaining notes are on the crystal's structure and ground state.", "r²SCAN can give a metal moments that are too large, or that the real one lacks, and can choose the wrong order.", "r²SCAN's large moments on Mn made several metals' volumes over 5% too large in our tests."], "structure": {"cell": {"a": 6.459, "b": 3.869, "c": 7.7}, "sites": [["Mn", "4c", 0.0411, 0.25, 0.1864], ["Pd", "4c", 0.1402, 0.25, 0.571], ["As", "4c", 0.2354, 0.25, 0.8824]], "relaxed_in": "r²SCAN", "starting_structure": "a calculated one from the Open Quantum Materials Database"}, "values": {"plasma_frequency_eV": 2.91, "rms_fermi_velocity_1e5_m_per_s": 4.47, "resistivity_times_mean_free_path_1e-16_ohm_m2": 28.8, "lowest_plasma_frequency_eV": 2.56, "highest_plasma_frequency_eV": 3.26, "resistivity_times_mean_free_path_along_best_axis_1e-16_ohm_m2": 23.3, "resistivity_times_mean_free_path_along_worst_axis_1e-16_ohm_m2": 37.0, "spin_polarisation_of_current_percent": 86}, "ground_state": {"method": "r²SCAN", "program": "dft", "energy_above_hull_meV_per_atom": 30, "magnetic_order": "ferromagnetic"}, "notes_on_the_results": {"notes": ["The plasma frequency is 3.26 eV along b, 2.85 along c and 2.56 along a, with a root mean square of 2.91.", "The resistivity times λ is 23.3 × 10⁻¹⁶ Ω m² along b, 29.3 along c and 37.0 along a, with a harmonic mean of 28.8.", "The mean plasma frequency is 2.80 eV for the majority spin and 0.76 eV for the minority spin, which add in squares. In these sums the two spins have 0.24 and 0.01 states per eV and atom, with root-mean-square velocities of 4.44 and 4.98 × 10⁵ m/s. With one relaxation time, the current's spin polarisation is 86%, in favour of the majority spin."]}, "run_times": {"this_property": ["r²SCAN single point with band energies, 11 runs (12 atoms, 480 k-points, spin-polarised): from 29 s (bands at 184 k-points) to 86 s (bands at 320 k-points) on 16 vCPUs (Intel Xeon), summing to 9.1 min.", "BoltzTraP2, band interpolation and Boltzmann transport, 4 runs (12 atoms): from 4 s (12 bands, 78 irreducible k-points) to 14 s (14 bands, 1,232 irreducible k-points) on 4 vCPUs (AMD EPYC), summing to 30 s.", "Together these used 2.5 vCPU-hours."]}}